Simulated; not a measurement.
{"formula": "Ba8IrPd3", "space_group": "C222", "property": "Bader charges", "method": {"name": "r²SCAN, with Bader's analysis of the density", "program": "our DFT code", "known_error": "In our tests on over 100 crystals, our DFT code's and VASP's mean charges of an element differed by 0.01 e in the median, and by about 0.3 e at most, in perchlorates, where our DFT code's match a calculation with all the electrons."}, "notes": ["Sites are numbered by element in the order of the structure's list, and are given only where an element's atoms differ by 0.05 e or more.", "A Bader charge is not an oxidation state: in a salt it's usually smaller, and in an alloy it also counts how the atoms share the space.", "Our own script averages the atoms' charges, and gives any maximum of the density on a bond between two like atoms of a non-metal or metalloid to those atoms.", "Electrons between the atoms, as in an electride, count as an atom's unless the density has a maximum there.", "The values leave out spin–orbit coupling."], "values": {"mean_charges_e": {"Ba": 0.87, "Ir": -1.93, "Pd": -1.59}, "charges_of_unlike_sites_e": {"Pd1": -1.53, "Pd2": -1.62}, "mean_basin_volumes_Å3": {"Ba": 44.6, "Ir": 41.9, "Pd": 44.9}, "electrons_outside_the_atoms_per_formula_unit": 0.29}, "structure": {"cell": {"a": 9.061, "b": 13.179, "c": 9.105}, "sites": [["Ba", "4g", 0, 0.2309, 0], ["Ba", "4h", 0, 0.2412, 0.5], ["Ba", "8l", 0.2328, 0.0101, 0.2404], ["Ir", "2a", 0, 0, 0], ["Pd", "2d", 0, 0, 0.5], ["Pd", "4k", 0.25, 0.25, 0.2542]], "relaxed_in": "r²SCAN", "starting_structure": "a calculated one from the Alexandria database"}, "ground_state": {"method": "r²SCAN", "program": "our DFT code", "energy_above_hull_meV_per_atom": 15, "magnetic_order": "none"}, "notes_on_the_results": {"notes": ["The density has maxima away from the nuclei, whose 0.29 electrons per formula unit belong to no atom."]}, "run_times": {"this_property": ["Our DFT code, r²SCAN single point with Bader charges (12 atoms, 180 k-points): 26 s on 16 vCPUs (AMD EPYC)."]}}